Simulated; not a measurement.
{"property": "how strain changes a hop's barrier", "host": "rhombohedral LaAlO3", "formula": "LaAlO3", "defect": "an interstitial K", "symbol": "K_i", "method": "Plane-wave PAW DFT, in a supercell of 160 sites with one k-point away from Γ, Gaussian smearing of 0.01 eV and no symmetry, at 0 K and without vibrations, dispersion or spin–orbit coupling. The starts are the lowest form and the highest saddle of the lowest path for long-range travel that a search with elastic bands had found in r²SCAN, without strain and with an older build. r²SCAN relaxed the atoms to 0.005 eV/Å without strain, and to 0.01 at each strain of the series. The saddle, to twice those forces, came from a minimum-mode search that tested its curvature and order once but not its ends, and was mostly followed by relaxations across that mode and our own Newton steps along it. HSE06 and PBEsol each moved the atoms again, without strain. Each method has its own lattice and elastic constants, and its cutoff's middle is 570 eV in r²SCAN, 510 eV in HSE06 and 510 eV in PBEsol. Each relaxed cell was searched for lower electronic states. A strained one starts from the unstrained structure and magnetic order, so another form may come lower under strain. Dipoles come from the stress less the perfect supercell's, averaged over the defect's own symmetry. Charged formation energies have Kumagai and Oba's correction, with r²SCAN's static permittivity and its slope in the strain. Their dipoles take the band edge's own slope, in place of the program's estimated offset. A barrier is a plain difference of energies.", "known_error": "This kind missed its check against measurements. The main methods missed five measured migration volumes, all small, by 93% of their mean size on average. Only one was in a host with a gap, germanium, where r²SCAN has the right sign but over twice the size. No saddle's anisotropy was checked. A migration volume can depend on the supercell's size, mostly in oxides and Ge. In r²SCAN a larger supercell changed 13 of 77 migration volumes by over 10% and 0.5 Å³, with a median of 19% among those. Ten of them were among the 32 in oxides, and two among the five in Ge.", "definitions": "Strain and stress are positive in tension. The conventional cell's a lies along x and its b in the plane of x and y, and tensors are listed as xx, yy, zz, yz, xz and xy. The elastic dipole is minus the formation energy's slope in the strain, with the atoms' chemical potentials fixed. The relaxation volume is that energy's slope in the pressure, where 1 Å³ is 6.24 meV/GPa. It's the crystal's change of volume at a fixed number of sites. An atom's listed neighbours are only its nearest, and may leave out bonds that are over about a tenth longer. A charged defect's values depend on where its electrons go, and have the Fermi level tied to the valence band's top unless they name the conduction band. Where a strain splits either edge, dipoles and slopes take its mean. The barrier is the saddle's energy over the lowest form's, which needn't lie beside it, and leaves out the defect's formation. The migration dipole is the saddle's less the mean over the lowest form's orientations, and a positive migration volume means that pressure raises the barrier. Under biaxial strain the crystal is a film on the named plane with a free face, and under uniaxial stress a bar along the named direction with free sides, both by linear elasticity. Slopes are for the printed orientation under each equivalent plane or direction. The series takes at each sign the one that lowers the energy most, as if the defect could turn, and does so for the form and the saddle separately, so it gives the easiest copy of this hop, which needn't be enough for long-range travel. The barrier's slopes hold only while a strain splits the lowest form's orientations by less than kT.", "notes": ["This host's stress is far from linear in a strain of 1%, so its elastic constants, and the volumes and slopes that rest on them, are rough.", "Another path's top lay within 0.15 eV of this saddle, and could come lower under strain.", "This charge needn't be the stable one at a given Fermi level.", "The series has no value for the lowest form at a biaxial strain of -2%, a biaxial strain of -1% and a uniaxial strain of -1%, since the whole supercell distorted, so the strained host may not be stable around it.", "At a biaxial strain of -1% in r²SCAN, the saddle may have changed its form, as an atom moved 0.28 Å and its energy is 17 meV higher than the stresses account for.", "At a uniaxial strain of -1% in r²SCAN, the saddle may have changed its form, as its energy is 17 meV higher than the stresses account for.", "At a uniaxial strain of +1% in r²SCAN, the saddle may have changed its form, as an atom moved 0.23 Å and its energy is 17 meV higher than the stresses account for.", "The series has no value for the saddle at a biaxial strain of -2%, since the whole supercell distorted, so the strained host may not be stable around it."], "host_crystal": {"space_group": "R-3c", "a_b_c_Å": {"r²SCAN": [5.369, 5.369, 13.111], "HSE06": [5.359, 5.359, 13.07], "PBEsol": [5.354, 5.354, 13.05]}, "volume_per_atom_Å3": {"r²SCAN": 10.91, "HSE06": 10.83, "PBEsol": 10.8}, "bulk_modulus_GPa": {"r²SCAN": 200, "HSE06": 200, "PBEsol": 195}, "elastic_constants_in_r²SCAN_GPa": {"C11": 335, "C12": 164, "C13": 95, "C14": 47, "C24": -47, "C33": 427, "C44": 114, "C56": 47, "C66": 86}, "band_gap_eV": {"r²SCAN": 4.39, "HSE06": 5.46, "PBEsol": 3.94}, "gap_under_pressure_meV_per_GPa": {"r²SCAN": -5.9, "HSE06": -9.1, "PBEsol": -7.3}}, "lowest_form": {"charge": 1, "net_spin_μB": 0, "structure_in_r²SCAN": {"point_group_within_0.1_Å": "1", "in_words": "One K lies between the sites, with 4 O at 2.23 to 2.25 Å, 1 La at 2.41 Å, 1 La at 2.71 Å, 4 Al at 2.77 to 2.81 Å and 3 O at 2.77 to 2.92 Å. One La has 4 O at 2.27 to 2.28 Å, 1 K at 2.41 Å, 3 O at 2.56 to 2.69 Å, 1 O at 2.84 Å, 4 Al at 2.94 to 2.97 Å and 1 La at 3.11 Å, and lies 0.97 Å from a site of La, which in the perfect crystal has 12 neighbours at a mean 2.68 Å. The host's other largest moves are O by 0.44 Å, O by 0.37 Å, La by 0.36 Å and O by 0.32 Å.", "nearest_atoms_Å": ["La -0.86 0.49 -0.69", "K 0.86 -0.49 0.69", "O 2.88 0.04 -0.07", "O 1.38 0.91 2.34", "O 1.24 -2.51 -0.23", "O -0.31 -1.61 2.25", "O -3.02 0.08 -0.13", "O -1.61 -0.73 -2.45", "O -0.37 1.77 -2.52", "O -1.73 2.56 -0.27", "O 1.01 2.15 -0.14", "O 1.12 -0.53 -2.17", "O -1.39 0.93 1.91", "La 2.75 -1.64 2.26", "Al 2.58 1.66 1.00", "Al 2.57 -1.52 -1.25", "Al -0.18 0.07 3.22", "Al -0.17 -3.09 0.98", "O -1.51 -2.22 -0.15", "Al -0.18 3.29 -1.27"]}, "Bader_charges_and_volumes_in_r²SCAN": "K +0.68 e and 11.1 Å³; La +1.99 e and 15.0 Å³; the perfect host's Al +2.60 e and 3.0 Å³; the perfect host's La +2.14 e and 16.6 Å³; the perfect host's O -1.58 e and 11.6 Å³", "elastic_dipole_eV": {"r²SCAN": [33.8, 28.8, 37.4, -3.4, 6.7, -1.1], "HSE06": [32.8, 28.6, 38.5, -3.3, 7.0, 0.1], "PBEsol": [30.1, 27.4, 37.1, -2.4, 6.2, 0.9]}, "relaxation_volume_Å3": {"r²SCAN": 26.6, "HSE06": 26.6, "PBEsol": 25.8}, "relaxation_volume_with_the_Fermi_level_at_the_conduction_band_Å3": {"r²SCAN": 25.6, "HSE06": 25.1, "PBEsol": 24.6}}, "saddle": {"charge": 1, "net_spin_μB": 0, "structure_in_r²SCAN": {"point_group_within_0.1_Å": "1", "in_words": "One K has 1 O at 2.04 Å, 3 O at 2.37 to 2.43 Å, 1 Al at 2.38 Å, 1 La at 2.46 Å, 1 Al at 2.61 Å, 2 O at 2.63 to 2.75 Å and 1 La at 2.95 Å, and lies 0.96 Å from a site of O, which in the perfect crystal has 6 neighbours at a mean 2.42 Å. One O lies between the sites, with 1 Al at 1.84 Å, 1 K at 2.04 Å, 1 La at 2.16 Å and 1 La at 2.33 Å. The host's other largest moves are La by 0.72 Å, O by 0.65 Å, Al by 0.42 Å and Al by 0.38 Å.", "nearest_atoms_Å": ["O -0.30 0.81 -0.54", "K 0.30 -0.81 0.54", "Al 0.29 1.77 0.92", "La 0.46 1.49 -2.45", "O -0.99 2.89 0.18", "La -2.44 -0.05 -0.20", "O 1.81 -2.47 -0.22", "Al 0.46 -1.96 -1.54", "O -0.85 -2.71 -0.39", "O 1.71 0.52 2.01", "La 0.56 -2.02 2.67", "O -0.96 0.92 2.08", "O -1.92 -1.62 1.95"]}, "Bader_charges_and_volumes_in_r²SCAN": "K +0.65 e and 11.7 Å³; O -1.42 e and 10.2 Å³", "elastic_dipole_eV": {"r²SCAN": [27.8, 46.8, 44.1, -4.4, 3.8, -8.6], "HSE06": [28.2, 46.1, 44.3, -4.2, 4.2, -9.6], "PBEsol": [26.6, 42.4, 42.3, -3.7, 4.3, -9.0]}, "relaxation_volume_Å3": {"r²SCAN": 31.6, "HSE06": 31.6, "PBEsol": 30.3}, "relaxation_volume_with_the_Fermi_level_at_the_conduction_band_Å3": {"r²SCAN": 30.6, "HSE06": 30.1, "PBEsol": 29.2}}, "hop": {"largest_moves_between_its_ends": "K by (-2.0, 0.0, 0.0) Å and La by (1.4, 0.0, 0.0) Å", "barrier_eV": {"r²SCAN": 1.45, "HSE06": 1.43, "PBEsol": 1.43}, "migration_dipole_eV": {"r²SCAN": [-3.4, 15.5, 6.7, -4.4, 3.8, -8.6], "HSE06": [-2.5, 15.4, 5.9, -4.2, 4.2, -9.6], "PBEsol": [-2.1, 13.6, 5.2, -3.7, 4.3, -9.0]}, "migration_volume_Å3": {"r²SCAN": 5.0, "HSE06": 5.0, "PBEsol": 4.6}, "slopes_of_the_barrier": {"meV_per_%_of_biaxial_strain": {"(0 0 1)": {"r²SCAN": -91, "HSE06": -103, "PBEsol": -90}}, "meV_per_%_of_strain_under_uniaxial_stress": {"[1 0 0]": {"r²SCAN": 98, "HSE06": 90, "PBEsol": 91}, "[1 1 0]": {"r²SCAN": 58, "HSE06": 74, "PBEsol": 109}, "[0 1 0]": {"r²SCAN": -217, "HSE06": -233, "PBEsol": -235}}}, "classical_rates_with_an_assumed_prefactor_of_1e13_per_s": {"at_400_°C": {"log10_of_hops_per_s": {"r²SCAN": 2.1, "HSE06": 2.3, "PBEsol": 2.3}, "factor_at_1_GPa_of_pressure": {"r²SCAN": 0.58, "HSE06": 0.58, "PBEsol": 0.61}, "range_of_the_methods_in_decades": 0.2}}}, "agreement_of_the_methods": "Each of the defect's volumes and slopes has 3 methods. Of the 9 that aren't close to zero, they agree on every sign, and their range is a median 8% of the largest size.", "series_in_r²SCAN": {"hydrostatic_pressure": {"volume_change_%": [-1.5, 0.0, 1.5], "pressure_GPa": [3.11, 0.0, -2.89], "lowest_form": {"mean_distance_from_K_to_its_4_nearest_O_Å": [2.227, 2.239, 2.25]}, "saddle": {"mean_distance_from_K_to_its_1_nearest_O_Å": [2.028, 2.041, 2.055]}, "barrier_eV": [1.55, 1.454, 1.361]}, "biaxial_strain_on_(0 0 1)": {"strain_%": [-2.0, -1.0, 0.0, 1.0, 2.0], "stress_GPa": [-9.87, -4.75, 0.0, 4.41, 8.51], "volume_change_per_unit_strain": 1.56, "lowest_form": {"mean_distance_from_K_to_its_4_nearest_O_Å": [null, null, 2.239, 2.251, 2.263]}, "saddle": {"mean_distance_from_K_to_its_1_nearest_O_Å": [null, 2.022, 2.041, 2.063, 2.078]}, "barrier_eV": [null, null, 1.454, 1.342, 1.21]}, "uniaxial_stress_along_[1 0 0]_unless_another_is_named": {"strain_%": [-1.0, 0.0, 1.0], "stress_GPa": [-2.92, 0.0, 3.09], "volume_change_per_unit_strain": 0.35, "lowest_form": {"mean_distance_from_K_to_its_4_nearest_O_Å": [null, 2.239, 2.239]}, "saddle": {"direction": ["[1 0 0]", null, "[0 1 0]"], "mean_distance_from_K_to_its_1_nearest_O_Å": [2.039, 2.041, 2.059]}, "barrier_eV": [null, 1.454, 1.29]}}, "run_times": ["r²SCAN relaxation and search for lower states of the perfect supercell, in the DFT code (160 atoms): 339 s on 8 vCPUs (AMD EPYC).", "r²SCAN relaxation and search for lower states, in the DFT code (161 atoms): 277 s on 8 vCPUs (AMD EPYC 9755).", "r²SCAN relaxations and searches for lower states under strain of the perfect supercell, in the DFT code, 5 runs (160 atoms): 477 to 950 s each on 8 vCPUs (AMD EPYC).", "r²SCAN relaxations and searches for lower states under strain, in the DFT code (161 atoms): 1,955 s on 8 vCPUs (AMD EPYC 9755).", "r²SCAN saddle search and search for lower states, in the DFT code (161 atoms): 1,416 s on 8 vCPUs (AMD EPYC 9755).", "r²SCAN saddle searches and searches for lower states under strain, in the DFT code (161 atoms): 3,781 s on 8 vCPUs (AMD EPYC 9755).", "HSE06 relaxation and search for lower states of the perfect supercell, in the DFT code (160 atoms): 37 s on one H200.", "HSE06 relaxation and search for lower states, in the DFT code (161 atoms): 31 s on one H100.", "HSE06 saddle search and search for lower states, in the DFT code (161 atoms): 41 s on one H100.", "PBEsol relaxation and search for lower states of the perfect supercell, in the DFT code (160 atoms): 165 s on 8 vCPUs (AMD EPYC).", "PBEsol relaxation and search for lower states, in the DFT code (161 atoms): 154 s on 8 vCPUs (AMD EPYC 9755).", "PBEsol saddle search and search for lower states, in the DFT code (161 atoms): 250 s on 8 vCPUs (AMD EPYC 9755)."]}